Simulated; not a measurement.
{"material": "amorphous SiO₂/largely crystalline HfO₂ with an oxide layer of 75% Nb and 25% Lu", "family": "dipole layers between amorphous silica and largely crystalline hafnia", "design": {"dopant": "Lu", "codopant": "Nb", "share": 75}, "added_cations_1e14_per_cm2": {"Lu": 1.81, "Nb": 5.44}, "method": "Learned potentials made this structure. NEP89 quenched the two films, and PET-MAD relaxed them, and then, with every mass set to 25 u, melted the middle of the stack at 5000 K, held it at 3200 K for 4.5 ps, cooled it to 1400 K in 9 ps and then to 100 K, and relaxed it. r²SCAN at 500 eV (PAW, Γ point, dipole correction) then relaxed it for up to 12 steps, towards 0.12 eV/Å. Atoms tagged 0 stayed where the potentials put them, and those tagged 2 moved as one body. The undoped stacks' and crystalline oxides' values were calculated beforehand in the DFT code, with the same PAW files. A threshold shift is the vacuum step of a blank, which is the same stack with a layer of HfO₂, less this stack's.", "check_against_measurements": "This method missed its check: for six elements, differences between mean shifts were 0.32 V off, where 0.25 was allowed and predicting no change gives 0.44. That supports a large change's direction, and not its size. The other quantities are unchecked. No measured shift was compared for Lu. No measured shift was compared for Nb.", "limits": "There is no silicon channel, gate metal or fixed charge, and the layer was put at the interface by hand. The potentials have no explicit long-range electrostatics. PET-MAD's energies favour large dipoles more than r²SCAN's do, so it probably exaggerates differences between layers. The slab's free faces can set its gap. The melt's height is fixed by an assumed volume for each oxide, which the added thickness mostly repeats.", "note": "This is one small glass. Its step scatters from glass to glass by 0.6 to 1.2 V, depending on the layer, so only the mean of many is a prediction. A state's shares are as the DFT code divides it among the atoms, and another division would give other shares.", "zero_of_the_shifts": "The blank only adds HfO₂ to HfO₂, which should shift nothing, yet its vacuum step lies 0.26 ± 0.05 V from that of the stack with no layer, for an unknown cause. So the zero of these shifts is unsure by about that much, and those from the blank were mostly more negative than the measured ones. This layer's mean shift is negative from the blank and positive from the stack with no layer, so the calculation doesn't show which way it moves a threshold.", "threshold_shift_of_all_cells_V": {"mean": -0.07, "standard_error": 0.066, "cells": 128, "mean_from_the_stack_with_no_layer": 0.194}, "r2SCAN": {"vacuum_step_hafnia_less_silica_eV": -1.804, "slab_gap_eV": 3.002, "highest_filled_state_shares": {"O": 0.81, "Si": 0.03, "Hf": 0.0, "Nb": 0.0, "Lu": 0.15}, "lowest_empty_state_shares": {"O": 0.33, "Si": 0.01, "Hf": 0.03, "Nb": 0.62, "Lu": 0.01}, "threshold_shift_V": -0.018, "largest_force_left_eV_per_angstrom": 0.162, "dopants": {"Lu": {"effective_coordination_number": 4.63, "oxygen_bond_angstrom": 2.148, "share_of_its_oxygens_on_Si": 0.44, "share_of_its_oxygens_on_Hf": 0.22}, "Nb": {"effective_coordination_number": 5.03, "oxygen_bond_angstrom": 1.949, "share_of_its_oxygens_on_Si": 0.31, "share_of_its_oxygens_on_Hf": 0.5}}, "Si_O_Si_bridges": 42, "oxygens_on_one_Si": 12, "O_O_bonds": 0}, "structure_from_the_learned_potentials": {"cell_angstrom": [10.5, 10.5, 29.0], "elements": "O O Si O O O O O O Si Si Si Si O O Si O Si O O O Si Si O O Si O O Si O O O O Si O Si Si O O Si O O O O O O O O Si O O O Si O O O O Si Si Si Si O Si Si O O O O O Si O O Hf O O Hf O Hf Hf O O O Hf Hf O O Hf O Hf O Hf O O O Hf O Hf O O O O O Hf O O O O O O O O O O O O O O O O Hf O O Hf Hf O O O Hf O O Hf Hf O O O Hf O O Hf Hf O Hf Hf Hf O Nb O Nb O Nb O O Nb Nb O O Lu Nb O O O O O O O O O O Lu O", "tags": "11001001010010001110111011101010100111100110100101100101011000010011101021212121212121112222221211111221222211121111211111121122221122221221212211111111111111111111111111", "positions_angstrom": [[2.74, 1.065, 12.097], [4.247, 8.457, 9.634], [0.344, 5.976, 5.955], [9.718, 9.804, 5.144], [3.22, 4.364, 9.526], [4.152, 6.838, 7.642], [7.251, 0.693, 5.028], [2.257, 6.726, 10.057], [0.529, 8.757, 7.263], [6.735, 10.432, 11.157], [0.458, 9.596, 8.635], [3.5, 6.407, 6.215], [5.644, 5.518, 12.19], [6.832, 5.11, 6.505], [0.654, 3.058, 7.687], [5.507, 4.121, 6.374], [6.821, 10.459, 9.52], [9.708, 9.619, 11.341], [8.033, 5.59, 8.93], [6.113, 8.684, 7.648], [3.007, 2.054, 8.368], [4.087, 3.123, 8.969], [8.0, 5.061, 10.454], [4.323, 5.068, 5.758], [0.26, 6.378, 13.57], [10.355, 7.899, 13.939], [6.914, 5.956, 11.277], [5.189, 3.599, 7.882], [1.391, 1.997, 8.647], [5.562, 2.706, 5.502], [9.424, 5.073, 11.267], [8.28, 10.356, 7.231], [6.664, 1.479, 11.892], [6.818, 10.139, 7.915], [4.544, 0.043, 5.112], [7.885, 7.944, 15.998], [2.847, 5.387, 10.725], [5.525, 9.694, 11.833], [9.782, 9.238, 9.736], [5.759, 1.071, 5.665], [3.595, 9.379, 7.262], [4.144, 8.576, 14.881], [4.963, 2.523, 10.201], [9.48, 6.137, 6.885], [1.779, 4.762, 11.765], [8.721, 3.647, 7.236], [3.735, 7.748, 5.253], [1.79, 9.246, 9.493], [0.486, 8.895, 5.628], [1.197, 2.298, 10.216], [6.943, 6.561, 16.201], [1.92, 6.02, 6.433], [4.563, 8.34, 8.066], [7.444, 3.529, 10.41], [1.916, 9.595, 5.184], [5.703, 6.392, 13.558], [0.292, 7.362, 5.059], [2.759, 8.26, 10.336], [6.191, 2.861, 11.185], [8.717, 0.44, 5.76], [3.476, 9.358, 5.634], [0.119, 4.393, 5.477], [10.071, 3.192, 6.471], [1.305, 1.531, 11.649], [9.642, 1.796, 5.758], [0.574, 0.648, 8.259], [2.77, 8.537, 11.891], [10.092, 8.529, 12.484], [5.785, 3.885, 12.403], [8.234, 5.179, 7.372], [8.17, 9.921, 11.669], [5.866, 0.78, 7.261], [6.609, 5.899, 22.445], [0.947, 8.36, 17.772], [4.86, 7.013, 22.154], [6.642, 1.549, 18.649], [6.608, 4.526, 23.917], [4.834, 4.278, 19.892], [1.361, 3.236, 23.545], [6.58, 0.338, 20.346], [3.111, 4.527, 23.916], [6.116, 3.412, 15.355], [8.36, 8.486, 23.541], [3.114, 1.594, 18.614], [1.362, 9.741, 21.958], [8.437, 8.05, 17.563], [8.316, 4.171, 19.839], [9.052, 7.775, 14.925], [3.109, 5.899, 22.443], [3.109, 9.776, 23.917], [10.11, 0.653, 22.441], [10.11, 4.529, 23.918], [3.11, 2.086, 23.972], [6.61, 7.336, 23.97], [1.384, 9.391, 19.803], [1.361, 4.49, 21.961], [10.13, 6.878, 18.488], [10.325, 5.726, 20.225], [3.02, 3.108, 16.551], [10.015, 8.312, 19.911], [5.247, 5.303, 18.127], [8.358, 4.491, 21.962], [8.36, 3.235, 23.545], [10.13, 0.188, 16.809], [10.11, 2.087, 23.969], [3.109, 7.335, 23.968], [4.86, 1.764, 22.155], [10.11, 7.338, 23.969], [8.409, 5.686, 18.441], [1.153, 0.881, 14.883], [6.719, 8.906, 15.403], [8.358, 9.74, 21.957], [6.604, 8.324, 19.738], [10.094, 0.377, 20.267], [1.45, 0.332, 18.413], [3.139, 0.374, 20.309], [8.359, 7.015, 22.154], [3.094, 5.489, 20.296], [0.98, 5.34, 17.869], [4.755, 9.364, 19.9], [1.34, 2.782, 18.365], [6.572, 3.093, 20.109], [9.994, 1.588, 18.518], [6.609, 0.65, 22.445], [4.102, 5.782, 15.759], [4.926, 2.767, 18.215], [10.109, 9.779, 23.911], [1.361, 8.486, 23.541], [4.859, 9.737, 21.96], [1.361, 1.767, 22.154], [8.328, 9.508, 19.905], [1.401, 4.292, 19.875], [4.861, 4.488, 21.959], [6.611, 2.086, 23.971], [6.61, 9.777, 23.916], [4.86, 8.483, 23.543], [8.754, 1.118, 14.358], [8.36, 1.766, 22.154], [3.109, 0.65, 22.445], [4.81, 4.039, 16.548], [1.359, 7.016, 22.153], [6.625, 6.772, 18.398], [10.109, 5.901, 22.445], [4.861, 3.234, 23.543], [3.084, 8.365, 19.8], [5.217, 7.135, 15.221], [8.284, 0.298, 18.469], [1.176, 9.88, 16.381], [6.553, 5.676, 20.276], [5.011, 10.012, 16.323], [0.613, 2.592, 12.724], [5.241, 8.219, 17.371], [0.102, 4.706, 12.746], [1.296, 3.928, 16.539], [4.952, 0.428, 14.615], [9.379, 3.828, 13.862], [6.679, 1.62, 14.535], [10.26, 2.071, 14.503], [1.249, 4.29, 14.792], [6.384, 0.865, 16.616], [3.106, 10.417, 16.587], [4.229, 5.774, 11.497], [0.935, 8.667, 14.892], [0.176, 0.365, 11.613], [8.277, 2.771, 18.288], [10.268, 2.796, 16.387], [3.155, 3.021, 20.024], [4.826, 0.207, 18.392], [3.807, 9.981, 12.925], [10.073, 3.147, 20.029]]}, "structure_after_r2SCAN": {"cell_angstrom": [10.5, 10.5, 29.0], "elements": "O O Si O O O O O O Si Si Si Si O O Si O Si O O O Si Si O O Si O O Si O O O O Si O Si Si O O Si O O O O O O O O Si O O O Si O O O O Si Si Si Si O Si Si O O O O O Si O O Hf O O Hf O Hf Hf O O O Hf Hf O O Hf O Hf O Hf O O O Hf O Hf O O O O O Hf O O O O O O O O O O O O O O O O Hf O O Hf Hf O O O Hf O O Hf Hf O O O Hf O O Hf Hf O Hf Hf Hf O Nb O Nb O Nb O O Nb Nb O O Lu Nb O O O O O O O O O O Lu O", "tags": "11001001010010001110111011101010100111100110100101100101011000010011101021212121212121112222221211111221222211121111211111121122221122221221212211111111111111111111111111", "positions_angstrom": [[2.752, 0.968, 11.724], [4.235, 8.464, 9.629], [0.344, 5.976, 5.955], [9.718, 9.804, 5.144], [3.161, 4.302, 9.442], [4.152, 6.838, 7.642], [7.251, 0.693, 5.028], [2.276, 6.691, 9.954], [0.529, 8.757, 7.263], [6.736, 10.36, 11.121], [0.458, 9.596, 8.635], [3.5, 6.407, 6.215], [5.627, 5.445, 12.138], [6.832, 5.11, 6.505], [0.654, 3.058, 7.687], [5.507, 4.121, 6.374], [6.83, 10.456, 9.505], [9.687, 9.634, 11.246], [8.034, 5.62, 8.914], [6.113, 8.684, 7.648], [2.997, 1.994, 8.303], [4.055, 3.074, 8.906], [7.963, 4.984, 10.386], [4.323, 5.068, 5.758], [-0.096, 6.272, 13.367], [10.388, 7.844, 13.712], [6.905, 5.876, 11.242], [5.189, 3.599, 7.882], [1.39, 1.993, 8.608], [5.562, 2.706, 5.502], [9.366, 4.839, 11.194], [8.28, 10.356, 7.231], [6.702, 1.448, 11.771], [6.818, 10.139, 7.915], [4.544, 0.043, 5.112], [7.913, 8.073, 15.727], [2.82, 5.34, 10.629], [5.506, 9.67, 11.796], [9.725, 9.268, 9.654], [5.759, 1.071, 5.665], [3.595, 9.379, 7.262], [4.206, 8.676, 14.66], [4.888, 2.44, 10.148], [9.48, 6.137, 6.885], [1.705, 4.771, 11.658], [8.721, 3.647, 7.236], [3.735, 7.748, 5.253], [1.75, 9.226, 9.532], [0.486, 8.895, 5.628], [1.142, 2.371, 10.15], [7.016, 6.67, 15.86], [1.92, 6.02, 6.433], [4.563, 8.34, 8.066], [7.348, 3.484, 10.217], [1.916, 9.595, 5.184], [5.645, 6.333, 13.489], [0.292, 7.362, 5.059], [2.749, 8.214, 10.304], [6.155, 2.803, 11.044], [8.717, 0.44, 5.76], [3.476, 9.358, 5.634], [0.119, 4.393, 5.477], [10.071, 3.192, 6.471], [1.298, 1.516, 11.514], [9.642, 1.796, 5.758], [0.574, 0.648, 8.259], [2.774, 8.415, 11.87], [10.259, 8.532, 12.276], [5.806, 3.786, 12.322], [8.234, 5.179, 7.372], [8.145, 9.804, 11.652], [5.866, 0.78, 7.261], [6.739, 5.818, 21.973], [1.002, 8.367, 17.417], [4.99, 6.932, 21.682], [6.807, 1.56, 18.202], [6.738, 4.445, 23.445], [4.95, 4.192, 19.446], [1.491, 3.154, 23.073], [6.75, 0.304, 19.863], [3.241, 4.445, 23.444], [6.286, 3.586, 15.058], [8.49, 8.405, 23.069], [3.222, 1.52, 18.173], [1.492, 9.66, 21.486], [8.47, 8.137, 17.3], [8.47, 4.162, 19.365], [9.078, 8.024, 14.667], [3.239, 5.818, 21.971], [3.239, 9.695, 23.445], [10.24, 0.572, 21.969], [10.24, 4.448, 23.446], [3.24, 2.004, 23.5], [6.74, 7.254, 23.498], [1.457, 9.339, 19.318], [1.491, 4.409, 21.489], [10.246, 6.853, 18.098], [10.407, 5.637, 19.79], [3.119, 3.098, 15.943], [10.117, 8.237, 19.552], [5.386, 5.26, 17.727], [8.488, 4.41, 21.49], [8.49, 3.154, 23.073], [10.27, 0.357, 16.126], [10.24, 2.006, 23.497], [3.239, 7.254, 23.496], [4.99, 1.683, 21.683], [10.24, 7.257, 23.497], [8.538, 5.684, 17.977], [1.396, 0.533, 14.313], [6.747, 9.064, 15.198], [8.488, 9.659, 21.485], [6.71, 8.275, 19.39], [10.224, 0.315, 19.802], [1.47, 0.325, 17.926], [3.256, 0.302, 19.805], [8.489, 6.934, 21.682], [3.234, 5.435, 19.826], [1.132, 5.348, 17.505], [4.858, 9.271, 19.395], [1.556, 2.787, 17.924], [6.711, 3.062, 19.638], [10.146, 1.607, 18.079], [6.739, 0.569, 21.973], [3.978, 5.831, 15.581], [4.988, 2.728, 17.767], [10.239, 9.698, 23.439], [1.491, 8.404, 23.069], [4.989, 9.656, 21.488], [1.491, 1.686, 21.682], [8.445, 9.475, 19.406], [1.565, 4.252, 19.423], [4.991, 4.407, 21.487], [6.741, 2.004, 23.499], [6.74, 9.695, 23.444], [4.99, 8.402, 23.072], [8.728, 0.9, 14.024], [8.49, 1.685, 21.682], [3.239, 0.569, 21.973], [4.87, 4.056, 16.162], [1.489, 6.934, 21.681], [6.736, 6.741, 18.049], [10.239, 5.82, 21.973], [4.991, 3.153, 23.071], [3.173, 8.316, 19.35], [5.142, 7.166, 15.135], [8.466, 0.316, 17.984], [1.358, 9.899, 15.9], [6.708, 5.611, 19.84], [5.19, 10.165, 15.917], [0.809, 2.523, 12.725], [5.267, 8.134, 17.107], [0.08, 4.543, 12.655], [1.468, 3.994, 16.124], [4.978, 0.65, 14.312], [9.389, 3.459, 13.731], [6.774, 1.833, 14.086], [10.27, 1.73, 14.342], [1.273, 4.552, 14.458], [6.551, 1.018, 16.174], [3.218, 10.5, 16.272], [4.214, 5.639, 11.417], [1.084, 8.42, 14.662], [0.051, 0.461, 11.524], [8.423, 2.797, 17.818], [10.491, 2.797, 16.011], [3.292, 2.948, 19.624], [5.033, 0.187, 17.934], [3.723, 9.991, 12.792], [10.221, 3.084, 19.554]]}, "run_times": ["melt and quench of 2 cells with the learned potential PET-MAD, 64 runs (170 atoms): 2,197 to 5,024 s each on 4 vCPUs (AMD EPYC, Intel Xeon).", "r²SCAN relaxation, 128 runs (170 atoms): 110 to 1,292 s each on 16 vCPUs (AMD EPYC, Intel Xeon).", "HSE06 single point, 4 runs (170 atoms): 473 to 808 s each on 16 vCPUs (AMD EPYC, Intel Xeon)."]}